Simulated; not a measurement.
{"material": "C2/m Nb₆C₅(11-1) on Pm-3m LuMg(110)", "family": "joints between two conductors", "design": {"substrate": "LuMg", "film": "Nb6C5", "fit": 1}, "method": "One abrupt interface between two stoichiometric slabs in vacuum, at 0 K, with the film strained to the substrate. Indices are on the axes of each space group's standard setting. Each crystal was relaxed beforehand in r²SCAN+rVV10 in VASP. The learned potential PET-MAD ranked its faces and endings, and with D3 chose the arrangement, and but for magnetic metals and some other magnets set the film's thinning and inner displacements and each slab's far face, which DFT holds as they are. r²SCAN+rVV10 in our DFT code (PAW, 480 eV, dipole correction) relaxed up to 6 Å on each side of the interface, and the same atoms of each slab alone, for up to three pairs of endings. The values are those of the pair with the highest work of separation less the cost of its two cuts, which is the potential's less what the bare slabs gain in DFT.", "check_against_measurements": {"summary": "The works were compared with published values for 30 pairs. The 6 pairs of solid elements, whose values rest on estimated surface energies, were 0.27 J/m² off (root mean square), but the 24 of a metal on a carbide, nitride or boride, mostly measured as liquid drops and then raised by 28% (the median by which the solid metals' calculated surface energies exceed their liquids' measured surface tensions), were 1.3 J/m² too high on average, and their differences hardly beat predicting none (1.15 against 1.26 J/m²). The work functions of 41 faces, nearly all of elements, were 0.31 eV off, and 0.11 eV too low on average. Works between other compounds, and the distance, are unchecked. About a fifth of the library was added after this comparison: most of its magnets, ordered alloys and semimetals, every crystal of over 24 atoms, and those with Pr, Nd or a noble gas.", "properties": {"work of separation": {"bar": "missed, with an error in a change of 1.18 J/m², against a bar of 0.45 and 1.44 for predicting no change", "least_change_taken_as_resolved": "1.45 J/m²"}, "contact potential": {"bar": "missed, with an error in a change of 0.41 eV, against a bar of 0.30 and 0.82 for predicting no change", "least_change_taken_as_resolved": "0.45 eV"}}}, "known_limit": "Where our DFT code holds a lanthanide's 4f shell in the core, it uses pslibrary's PAW files with an added f projector. That projector was set by agreement with VASP, so a repeat in VASP isn't wholly independent.", "warnings": ["The 4f electrons of Lu are held in the core, as for a trivalent atom, by pslibrary's PAW files with an added f projector that was set by agreement with VASP.", "Nothing tests how far the two crystals would react in time, or whether this interface could be grown. Other faces, endings or oxygen contents can give very different values."], "substrate": {"formula": "LuMg", "space_group": "Pm-3m", "lattice_lengths_A": [3.71, 3.71, 3.71], "face": "(110)", "cells_in_the_ending": 1, "outer_planes_before_relaxing": "LuMg, LuMg at 2.6 Å", "on_the_relaxed_bare_face": "each element's outermost atom lies at a depth of 0.0 Å for Mg and 0.3 Å for Lu", "bare_work_function_eV": 3.91}, "film": {"formula": "Nb6C5", "space_group": "C2/m", "lattice_lengths_A": [5.478, 9.474, 5.469], "face": "(11-1)", "cells_in_the_ending": 1, "outer_planes_before_relaxing": "C, Nb₂ at 0.7 Å, C₂ at 1.4 Å, Nb₂ at 2.0 Å", "on_the_relaxed_bare_face": "each element's outermost atom lies at a depth of 0.0 Å for C and 0.7 Å for Nb", "note": "The lattice lengths are the unstrained crystal's, and the bare levels the strained film's.", "bare_work_function_eV": 4.45}, "fit": "3 cells of Nb₆C₅(11-1) on 5 of LuMg(110), with [3-12] along [1-1-2], in 97.3 Å² and 149 atoms; the film is strained by +2.3% and −4.0% in the plane and +0.7% along its normal", "values": {"work_of_separation_J_per_m2": 3.65, "shortest_distance_across_A": 2.18, "contact_potential_eV": 0.54}, "standard_errors": {}, "definitions": {"work_of_separation_J_per_m2": "The energy to part the interface into two relaxed slabs, with the film still strained.", "shortest_distance_across_A": "The shortest distance between an atom of the substrate and one of the film.", "contact_potential_eV": "The film's work function less the substrate's, on the bare faces that join."}, "search": ["the learned potential PET-MAD, with D3's dispersion, relaxed 32 placings of 2 pairs of endings, and has a work of separation of 3.87 J/m² for this one", "LuMg ends, before relaxing and in one cell of its face, in LuMg, LuMg at 2.6 Å", "Nb₆C₅ ends, before relaxing and in one cell of its face, in C, Nb₂ at 0.7 Å, C₂ at 1.4 Å, Nb₂ at 2.0 Å"], "other_endings": ["in the same DFT with Nb₆C₅ ending in Nb₂, C₂ at 0.7 Å, Nb₂ at 1.3 Å, C₂ at 2.0 Å, which ranks 0.53 J/m² behind: contact potential −0.30 eV and work of separation 3.10 J/m², with a bare work function of 3.61 eV for Nb₆C₅ and C–Lu nearest across (its joined cell's furthest atom, of Lu, moved 0.76 Å)"], "bonding": "shortest distance across 2.18 Å (C–Mg, the film's atom first); contacts within 1.17 times their covalent radii and 0.7 Å of both atoms' shortest: C–Mg 3.1 per nm² at 2.18–2.24 Å, C–Lu 10.3 per nm² at 2.24–2.51 Å, Nb–Mg 5.1 per nm² at 2.79–3.41 Å", "structure": {"cell_A": [[-7.419, 5.246, 0.0], [-3.71, -10.493, 0.0], [0.0, 0.0, 38.4]], "symbols": "Lu Mg Lu Mg Lu Mg Lu Mg Lu Mg Lu Mg Lu Mg Lu Mg Lu Mg Lu Mg Lu Mg Lu Mg Lu Mg Lu Mg Lu Mg Lu Mg Lu Mg Lu Mg Lu Mg Lu Mg Lu Mg Lu Mg Lu Mg Lu Mg Lu Mg Nb Nb C C Nb Nb C C Nb Nb C Nb Nb C C Nb Nb C C Nb Nb C Nb Nb C C Nb Nb C C Nb Nb C Nb Nb C C Nb Nb C C Nb Nb C Nb Nb C C Nb Nb C C Nb Nb C Nb Nb C C Nb Nb C C Nb Nb C Nb Nb C C Nb Nb C C Nb Nb C Nb Nb C C Nb Nb C C Nb Nb C Nb Nb C C Nb Nb C C Nb Nb C", "substrate_atoms": 50, "positions_from_the_learned_potential_A": [[-7.42, -5.25, 7.73], [-5.56, -2.62, 7.51], [-7.42, -2.62, 10.12], [-5.56, -5.25, 10.25], [-7.42, -5.25, 12.77], [-5.56, -2.62, 12.77], [-7.39, -2.64, 15.42], [-5.51, -5.25, 15.61], [-6.7, -5.26, 18.83], [-5.13, -2.89, 17.74], [-7.42, -0.0, 7.73], [-5.56, 2.62, 7.51], [-7.42, 2.62, 10.12], [-5.56, -0.0, 10.25], [-7.42, -0.0, 12.77], [-5.56, 2.62, 12.77], [-7.44, 2.67, 15.23], [-5.57, 0.04, 15.57], [-7.38, -0.28, 18.6], [-5.64, 2.63, 17.78], [-3.71, -5.25, 7.73], [-1.85, -2.62, 7.51], [-3.71, -2.62, 10.12], [-9.27, -0.0, 10.25], [-3.71, -5.25, 12.77], [-1.85, -2.62, 12.77], [-3.65, -2.58, 15.19], [-9.26, 0.0, 15.53], [-3.36, -5.63, 18.55], [-1.76, -3.01, 17.73], [-3.71, -0.0, 7.73], [-5.56, -7.87, 7.51], [-3.71, 2.62, 10.12], [-1.85, -0.0, 10.25], [-3.71, -0.0, 12.77], [-5.56, -7.87, 12.77], [-3.74, 2.65, 15.22], [-1.94, 0.04, 15.55], [-4.07, -0.12, 18.64], [-5.87, -8.08, 17.78], [-11.13, -5.25, 7.73], [-9.27, -2.62, 7.51], [-3.71, -7.87, 10.12], [-9.27, -5.25, 10.25], [0.0, 0.0, 12.77], [-9.27, -2.62, 12.77], [-3.75, -7.88, 15.28], [-9.28, -5.28, 15.54], [-0.66, -0.28, 18.52], [-9.41, -3.37, 17.77], [-6.07, -0.8, 30.89], [-9.16, -0.79, 30.84], [-3.34, -7.42, 30.48], [-7.68, -2.18, 30.46], [-9.26, -3.55, 29.71], [-6.17, -3.49, 29.62], [-9.05, 0.26, 29.05], [-5.92, 0.22, 29.06], [-7.53, -1.13, 28.35], [-3.22, -6.4, 28.33], [-6.1, -2.64, 27.7], [-1.56, -4.12, 27.03], [-5.9, 1.11, 26.99], [-7.5, -0.23, 26.33], [-3.15, -5.52, 26.32], [-6.02, -1.75, 25.77], [-9.1, -1.65, 25.54], [-3.32, -8.37, 24.99], [-7.62, -3.16, 24.98], [-3.03, -4.49, 24.34], [-7.41, 0.73, 24.29], [-9.04, -0.75, 23.61], [-3.25, -7.47, 22.98], [-7.6, -2.24, 22.94], [-9.21, -3.61, 22.3], [-6.09, -3.64, 22.3], [-8.98, 0.11, 21.66], [-5.84, 0.19, 21.42], [-7.5, -1.18, 20.8], [-3.17, -6.49, 20.83], [-6.0, -2.61, 20.45], [-9.12, -2.65, 20.42], [-5.75, 1.2, 19.46], [-4.84, -6.04, 30.89], [-7.93, -6.04, 30.84], [-5.81, 3.07, 30.48], [-6.44, -7.43, 30.46], [-4.32, 1.7, 29.71], [-4.93, -8.74, 29.62], [-7.81, -4.98, 29.05], [-4.68, -5.03, 29.06], [-6.3, -6.38, 28.35], [-9.41, -6.4, 28.33], [-4.86, -7.89, 27.7], [-7.74, -4.12, 27.03], [-4.66, -4.14, 26.99], [-6.26, -5.48, 26.33], [-9.33, -5.52, 26.32], [-4.78, -7.0, 25.77], [-7.86, -6.9, 25.54], [-5.79, 2.11, 25.0], [-6.38, -8.41, 24.98], [-9.22, -4.49, 24.37], [-6.17, -4.51, 24.32], [-7.8, -6.02, 23.64], [-5.72, 2.98, 23.0], [-6.37, -7.52, 22.92], [-4.25, 1.63, 22.27], [-4.84, -8.9, 22.24], [-7.75, -5.15, 21.76], [-4.69, -5.06, 21.43], [-6.3, -6.47, 20.83], [-5.62, 3.96, 20.88], [-4.72, -7.88, 20.41], [-4.18, 2.58, 20.38], [-4.72, -4.1, 19.49], [-7.31, 4.45, 30.89], [-2.98, -0.79, 30.84], [-4.58, -2.18, 30.48], [-1.5, -2.18, 30.46], [-3.08, -3.55, 29.71], [-7.4, 1.75, 29.62], [-2.87, 0.26, 29.05], [-10.86, -5.03, 29.06], [-1.35, -1.13, 28.35], [-4.46, -1.16, 28.33], [-7.33, 2.61, 27.7], [-2.79, 1.13, 27.03], [-3.42, -9.38, 26.99], [-1.32, -0.23, 26.33], [-4.39, -0.28, 26.32], [-7.26, 3.49, 25.77], [-2.92, -1.65, 25.54], [-4.55, -3.12, 24.98], [-1.44, -3.16, 24.96], [-4.26, 0.74, 24.35], [-1.22, 0.72, 24.3], [-2.83, -0.76, 23.6], [-4.47, -2.23, 22.96], [-1.43, -2.27, 22.89], [-3.04, -3.61, 22.24], [-7.31, 1.59, 22.24], [-2.74, 0.11, 21.66], [-10.78, -5.05, 21.44], [-1.31, -1.22, 20.72], [-4.36, -1.25, 20.81], [-7.19, 2.59, 20.39], [-2.99, -2.7, 20.32], [-10.59, -3.96, 19.55]], "relaxed_positions_A": [[-7.42, -5.25, 7.73], [-5.56, -2.62, 7.51], [-7.42, -2.62, 10.12], [-5.56, -5.25, 10.25], [-7.42, -5.25, 12.77], [-5.56, -2.62, 12.77], [-7.42, -2.63, 15.48], [-5.52, -5.24, 15.64], [-6.69, -5.26, 18.86], [-5.07, -2.89, 17.77], [-7.42, -0.0, 7.73], [-5.56, 2.62, 7.51], [-7.42, 2.62, 10.12], [-5.56, -0.0, 10.25], [-7.42, 0.0, 12.77], [-5.56, 2.62, 12.77], [-7.43, 2.61, 15.21], [-5.56, 0.02, 15.58], [-7.38, -0.25, 18.67], [-5.66, 2.6, 17.8], [-3.71, -5.25, 7.73], [-1.85, -2.62, 7.51], [-3.71, -2.62, 10.12], [-9.27, -0.0, 10.25], [-3.71, -5.25, 12.77], [-1.85, -2.62, 12.77], [-3.65, -2.6, 15.16], [-9.26, 0.01, 15.54], [-3.36, -5.6, 18.57], [-1.78, -2.95, 17.71], [-3.71, -0.0, 7.73], [-5.56, -7.87, 7.51], [-3.71, 2.62, 10.12], [-1.85, -0.0, 10.25], [-3.71, 0.0, 12.77], [-5.56, -7.87, 12.77], [-3.74, 2.63, 15.23], [-1.92, 0.02, 15.59], [-4.06, -0.06, 18.68], [-5.82, -8.05, 17.77], [-11.13, -5.25, 7.73], [-9.27, -2.62, 7.51], [-3.71, -7.87, 10.12], [-9.27, -5.25, 10.25], [0.0, 0.0, 12.77], [-9.27, -2.62, 12.77], [-3.76, -7.87, 15.25], [-9.3, -5.27, 15.57], [-0.7, -0.26, 18.63], [-9.53, -3.34, 17.79], [-6.07, -0.79, 30.94], [-9.16, -0.79, 30.89], [-3.33, -7.42, 30.54], [-7.67, -2.18, 30.51], [-9.26, -3.54, 29.77], [-6.16, -3.49, 29.68], [-9.04, 0.27, 29.1], [-5.91, 0.22, 29.12], [-7.53, -1.13, 28.4], [-3.22, -6.4, 28.39], [-6.09, -2.64, 27.76], [-1.55, -4.11, 27.08], [-5.89, 1.11, 27.05], [-7.49, -0.23, 26.39], [-3.14, -5.52, 26.38], [-6.01, -1.75, 25.83], [-9.09, -1.65, 25.6], [-3.31, -8.36, 25.05], [-7.62, -3.14, 25.04], [-3.02, -4.47, 24.41], [-7.41, 0.75, 24.36], [-9.03, -0.73, 23.67], [-3.23, -7.45, 23.03], [-7.6, -2.24, 22.99], [-9.19, -3.58, 22.35], [-6.08, -3.62, 22.34], [-8.97, 0.12, 21.73], [-5.83, 0.24, 21.5], [-7.49, -1.16, 20.88], [-3.16, -6.47, 20.89], [-5.99, -2.58, 20.5], [-9.1, -2.64, 20.46], [-5.75, 1.21, 19.55], [-4.83, -6.04, 30.94], [-7.92, -6.04, 30.89], [-5.81, 3.07, 30.54], [-6.43, -7.42, 30.51], [-4.31, 1.7, 29.77], [-4.92, -8.74, 29.68], [-7.8, -4.98, 29.1], [-4.67, -5.02, 29.12], [-6.29, -6.38, 28.4], [-9.4, -6.4, 28.39], [-4.85, -7.88, 27.76], [-7.73, -4.11, 27.08], [-4.65, -4.13, 27.05], [-6.26, -5.48, 26.39], [-9.33, -5.52, 26.38], [-4.78, -7.0, 25.83], [-7.86, -6.9, 25.6], [-5.78, 2.13, 25.05], [-6.38, -8.39, 25.03], [-9.21, -4.47, 24.43], [-6.17, -4.49, 24.38], [-7.79, -6.0, 23.7], [-5.71, 3.01, 23.05], [-6.37, -7.51, 22.97], [-4.24, 1.65, 22.32], [-4.84, -8.88, 22.31], [-7.73, -5.14, 21.81], [-4.66, -5.03, 21.5], [-6.28, -6.46, 20.9], [-5.61, 3.99, 20.93], [-4.72, -7.85, 20.46], [-4.18, 2.61, 20.41], [-4.72, -4.08, 19.57], [-7.3, 4.45, 30.94], [-2.98, -0.79, 30.89], [-4.57, -2.17, 30.54], [-1.49, -2.18, 30.51], [-3.07, -3.54, 29.77], [-7.4, 1.76, 29.68], [-2.86, 0.27, 29.1], [-10.86, -5.02, 29.12], [-1.34, -1.13, 28.4], [-4.45, -1.16, 28.39], [-7.33, 2.61, 27.76], [-2.78, 1.13, 27.08], [-3.42, -9.38, 27.05], [-1.31, -0.23, 26.39], [-4.38, -0.27, 26.38], [-7.25, 3.5, 25.83], [-2.91, -1.65, 25.6], [-4.54, -3.11, 25.04], [-1.44, -3.14, 25.02], [-4.25, 0.77, 24.41], [-1.22, 0.75, 24.37], [-2.84, -0.75, 23.67], [-4.45, -2.21, 23.01], [-1.42, -2.26, 22.94], [-3.02, -3.58, 22.29], [-7.31, 1.61, 22.3], [-2.74, 0.09, 21.73], [-10.77, -5.02, 21.55], [-1.3, -1.2, 20.82], [-4.35, -1.22, 20.88], [-7.18, 2.64, 20.45], [-2.98, -2.68, 20.34], [-10.56, -3.98, 19.65]], "largest_force_eV_per_A": 0.046}, "run_times": ["structure search with the learned potential PET-MAD and D3 (149 atoms): 242 s on 16 vCPUs (AMD EPYC).", "r²SCAN+rVV10 relaxation of a slab in our DFT code, 3 runs (50 to 149 atoms): 125 to 1,377 s each on 16 vCPUs (AMD EPYC, Intel Xeon).", "r²SCAN+rVV10 single point of a slab in our DFT code, 3 runs (50 to 149 atoms): 133 to 2,986 s each on 16 vCPUs (AMD EPYC).", "r²SCAN+rVV10 relaxation of a slab in our DFT code, 2 runs (99 atoms): 63 to 109 s each on 16 vCPUs (AMD EPYC).", "r²SCAN+rVV10 single point of a slab in our DFT code, 2 runs (99 atoms): 63 to 98 s each on 16 vCPUs (AMD EPYC)."]}